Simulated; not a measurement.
{"formula": "Cu2Au4Zn3", "space_group": "C2/m", "property": "relaxed structure and formation energy", "method": {"name": "r²SCAN", "program": "dft", "known_error": "On alloys and other crystals with few anions or none in our tests, it missed measured formation enthalpies by 0.05 eV per atom and volumes by 1.5% on average. Its competing phases and elements may have used any of our builds. Put on one zero, their energies agreed within 0.13 meV per atom in nine of ten, but about one magnetic run in fifty ended in another state."}, "notes": ["A learned potential took the relaxation's first steps, and DFT finished it. No distortion of lower symmetry was looked for, except any that an order of spins or orbitals brings, so the crystal may be unstable against one.", "The values with spin–orbit coupling rest on a further run, with no atom moved. All the others leave it out.", "The hull is built from a list of measured and predicted phases of these elements, in the same method. Most of those were relaxed by a learned potential and then loosely by DFT, which in a few left the potential's cell as it was.", "In our tests the cohesive energies of 22 transition metals missed by 0.4 eV per atom on average, and a compound carries its elements' errors in proportion.", "The states at the Fermi level are averaged over about 0.1 eV.", "A label such as Au1 counts that element's sites, in the structure's order.", "The formation energy is relative to fcc Cu, fcc Au and hcp Zn.", "Our list of phases has no other structure of this formula, so none was compared."], "structure": {"cell": {"a": 11.932, "b": 3.793, "c": 6.285, "beta": 108.25}, "sites": [["Cu", "4i", 0.3321, 0, 0.998], ["Au", "4i", 0.2257, 0, 0.315], ["Au", "4i", 0.4573, 0, 0.6858], ["Zn", "2a", 0, 0, 0], ["Zn", "4i", 0.1196, 0, 0.6838]], "relaxed_in": "r²SCAN", "before_relaxation": {"source": "a calculated one from the Alexandria database", "space_group": "C2/m", "cell": {"a": 12.292, "b": 3.78, "c": 6.39, "beta": 108.31}, "sites": [["Cu", "4i", 0.3319, 0, 0.9999], ["Au", "4i", 0.2248, 0, 0.3153], ["Au", "4i", 0.4575, 0, 0.6843], ["Zn", "2a", 0, 0, 0], ["Zn", "4i", 0.1199, 0, 0.6828]]}}, "values": {"formation_energy_eV_per_atom": -0.155, "energy_above_hull_meV_per_atom": 18, "cohesive_energy_eV_per_atom": 3.03, "band_gap_eV": 0.0, "states_at_fermi_level_per_eV_per_atom": 0.26, "unenhanced_sommerfeld_coefficient_mJ_per_K2_per_mol_of_atoms": 0.61, "density_g_per_cm3": 13.66, "volume_Å3_per_atom": 15.01, "magnetic_order": "none", "formation_energy_with_spin_orbit_eV_per_atom": -0.164, "band_gap_with_spin_orbit_eV": 0.0, "states_at_fermi_level_with_spin_orbit_per_eV_per_atom": 0.26, "dimensions_of_bonding": 3, "is_polar": false, "nearest_neighbours_Å": {"Au–Zn": 2.64, "Cu–Au": 2.66}, "neighbours": {"Cu": "5 Au at 2.66 to 2.81 Å, 5 Zn (3 at 2.68 and 2 at 2.76 Å) and 2 Cu at 2.73 Å [cuboctahedron]", "Au1": "4 Zn (2 at 2.64, 1 at 2.80 and 1 at 2.97 Å), 3 Cu (2 at 2.66 and 1 at 2.68 Å) and 5 Au (2 at 2.89, 2 at 2.91 and 1 at 3.01 Å) [cuboctahedron]", "Au2": "6 Zn (2 at 2.67, 2 at 2.71 and 2 at 2.92 Å), 2 Cu at 2.67 and 2.81 Å and 4 Au (1 at 2.83, 2 at 2.89 and 1 at 3.01 Å) [cuboctahedron]", "Zn1": "6 Au (4 at 2.67 and 2 at 2.80 Å), 4 Cu at 2.76 Å and 2 Zn at 2.79 Å [cuboctahedron]", "Zn2": "7 Au at 2.64 to 2.97 Å, 3 Cu at 2.68 Å and 2 Zn at 2.79 and 3.06 Å [cuboctahedron]"}, "lowest_mixture_of_other_formulas": [{"formula": "CuAu2Zn", "space_group": "Fm-3m", "share_of_atoms": 0.444, "formation_energy_eV_per_atom": -0.153, "structure_is_from": "the Materials Project"}, {"formula": "AuZn", "space_group": "P2_13", "share_of_atoms": 0.333, "formation_energy_eV_per_atom": -0.232, "structure_is_by_analogy": true}, {"formula": "Cu2AuZn", "space_group": "P4/mmm", "share_of_atoms": 0.222, "formation_energy_eV_per_atom": -0.124, "structure_is_from": "Alexandria"}], "energy_above_that_mixture_meV_per_atom": 18}, "notes_on_the_results": {"notes": ["The AuZn in the mixture lies 10 meV per atom below a measured form, which is in space group Pm-3m (COD 1510322).", "No lower state came from starting with parallel spins."]}, "run_times": {"relaxation_and_ground_state": ["The learned potential PET-MAD, first guess at the structure, which DFT may not use (9 atoms): 11 s on 4 vCPUs (AMD EPYC).", "r²SCAN single point, 4 runs (9 atoms): from 12 s (72 k-points, spin-polarised) to 24 s (240 k-points, spin-polarised, light settings) on 4 vCPUs (Intel Xeon), summing to 73 s.", "r²SCAN single point (9 atoms, 800 k-points): 19 s on 16 vCPUs (Intel Xeon).", "r²SCAN relaxation, 2 runs (9 atoms): 20 s (288 k-points, 6 steps) and 29 s (800 k-points, 5 steps) on 16 vCPUs (Intel Xeon).", "r²SCAN single point with band energies (9 atoms, 392 k-points, bands at 463 k-points): 23 s on 16 vCPUs (Intel Xeon).", "r²SCAN single point with density of states (9 atoms, 196 k-points, 1,568-point k-mesh for the density of states): 16 s on 16 vCPUs (Intel Xeon).", "r²SCAN+SOC single point with density of states (9 atoms, 196 k-points, 1,568-point k-mesh for the density of states): 78 s on 16 vCPUs (Intel Xeon).", "Together these used 55 vCPU-minutes."]}}